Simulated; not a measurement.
{"formula": "Nb10C7", "space_group": "C2/m", "property": "pair of antisites", "of": {"defect": "C and Nb on each other's sites", "ends_as": "another defect, in which an exchanged atom lies far from the site that it was given", "charge": 0}, "method": {"name": "r²SCAN supercell, relaxed in a fixed cell", "program": "dft", "known_error": "It wasn't checked against measurement; in our tests larger cells changed it by up to 0.52 eV, and may change it by more where the two atoms aren't neighbours or leave their sites."}, "notes": ["Two nearby atoms of unlike elements, from among C and Nb, were exchanged in a supercell of 68 atoms that repeats every 10.4 Å, and all atoms were relaxed in the fixed cell.", "An element's sites are numbered in the order in which the structure lists them."], "structure": {"cell": {"a": 5.471, "b": 15.65, "c": 5.486, "beta": 109.6}, "sites": [["Nb", "4i", 0.2354, 0, 0.7645], ["Nb", "8j", 0.2436, 0.3043, 0.2692], ["Nb", "8j", 0.249, 0.1024, 0.24], ["C", "2a", 0, 0, 0], ["C", "4g", 0, 0.3992, 0], ["C", "4h", 0, 0.1011, 0.5], ["C", "4h", 0, 0.3006, 0.5]], "relaxed_in": "r²SCAN", "starting_structure": "a calculated one from the Materials Project"}, "values": {"energy_to_exchange_two_nearby_atoms_eV": 11.34}, "ground_state": {"method": "r²SCAN", "program": "dft", "energy_above_hull_meV_per_atom": 48, "magnetic_order": "none"}, "notes_on_the_results": {"notes": ["The cheapest pair that stays exchanged is C3–Nb3 (3.82 Å), whose exchange takes 11.34 eV.", "The exchanged C ends 1.6 Å from the site that it was given, so the energy is that of what the swap turns into, and not of a plain pair of antisites. The distances that shorten by 0.4 Å or more, to under 3.6 Å, are 3 Nb–Nb from 3.21 to 2.66 Å, 1 Nb–Nb from 3.43 to 2.77 Å, 1 C–Nb from 3.09 to 2.14 Å, 1 C–Nb from 3.82 to 2.17 Å, 1 C–C from 2.20 to 1.39 Å, 1 Nb–Nb from 3.82 to 3.02 Å and 13 more, which may include new bonds. In all, 2 Nb and 1 C move by 1.0 to 1.6 Å.", "A learned potential (PET-OMat) gave DFT its first guesses, and looked for other minima only for other pairs. Also relaxed: C3–Nb3 (3.92 Å), 0.15 eV higher; C4–Nb3 (3.85 Å), 0.27 eV higher; C1–Nb2 (3.86 Å) from a pushed guess, 0.29 eV higher; C3–Nb3 (3.87 Å), 0.62 eV higher; C3–Nb2 (3.82 Å), 1.13 eV higher; C1–Nb2 (3.86 Å) from its first guess, 1.63 eV higher; C4–Nb1 (3.92 Å), 2.30 eV higher; C2–Nb1 (5.12 Å), 3.94 eV higher. Part of that comparison is only on the relaxation's coarser k-points. C2–Nb1 (2.24 Å), C3–Nb3 (2.28 Å), C3–Nb2 (2.14 Å), C1–Nb3 (2.23 Å), C2–Nb2 (2.20 Å), C2–Nb3 (2.20 Å), C3–Nb1 (2.24 Å), C1–Nb1 (2.11 Å), C4–Nb2 (2.12 Å), C4–Nb3 (2.22 Å), C4–Nb2 (2.25 Å), C1–Nb3 (5.06 Å), C2–Nb2 (3.96 Å) and C2–Nb1 (4.99 Å) don't count, since on relaxing one of the two atoms goes back to its own site, or to another site of its element, or a like atom takes the site that it left. But the exchange of C3–Nb3 (2.28 Å) then leaves another defect, with an atom of C 1.7 Å from the nearest C site. That takes only about 4.3 eV, on the relaxation's k-points and with no further check, so the crystal may disorder more easily than its swap suggests. Further pairs were relaxed only with that potential, which puts C3–Nb1 (4.89 Å), C2–Nb1 (4.88 Å), C3–Nb1 (5.12 Å) and 7 more higher, though it can misrank them, but can't rule out C2–Nb3 (3.86 Å), C4–Nb2 (3.90 Å), C1–Nb3 (4.98 Å) and C1–Nb3 (5.03 Å). The relaxation kept any symmetry that the pair has, which may be all that stops its atoms from going back."]}, "run_times": {"this_property": ["The learned potential PET-OMat, relaxations of a supercell with an antisite pair, 2 runs (68 atoms): 2.2 min (23 defect positions) and 2.2 min (13 defect positions) on 16 vCPUs (AMD EPYC).", "r²SCAN relaxation in a fixed cell, 25 runs (68 atoms, 16 k-points): from 43 s (5 steps) to 2.9 min (26 steps) on 16 vCPUs (AMD EPYC), summing to 38 min.", "r²SCAN single point, 50 runs: from 41 s (68 atoms, 16 k-points, spin-polarised) to 4.2 min (68 atoms, 168 k-points) on 16 vCPUs, summing to 64 min.", "r²SCAN single point (17 atoms, 64 k-points): 22 s on 4 vCPUs (AMD EPYC).", "Together these used 29 vCPU-hours.", "Its runs, timed or not, include those on the perfect crystal."]}}